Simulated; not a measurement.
{"formula": "Sr3In2Ge", "space_group": "Cmcm", "property": "optical response and colour of a metal", "method": {"name": "r²SCAN", "program": "dft", "known_error": "In our tests on 21 metals, its reflectance near 633 nm missed the measured one by 4 percentage points in the median, but by 19 to 28 in copper, TiN and AuAl₂, and in an earlier test by 38 in VN."}, "notes": ["The spectrum is that of independent particles, without local fields or spin–orbit coupling. The free electrons' damping isn't calculated, but taken as 0.1 eV. The transitions between bands are smeared by 0.1 eV, and their lifetimes, which would smooth peaks and dips, are left out.", "A reflectance is a flat surface's at normal incidence, and the colour is that of its mirror reflection in daylight. They and ε are means over polarisations. The film is free-standing and has that mean ε, and the sunlight is AM1.5G. The sphere is far smaller than the wavelength, and a value for a range is a mean over photon energy.", "The lowest plasmon is taken as the first energy at which ε₁ rises through zero with an ε₂ under 2, or under 5 if that zero is sharp. The strongest peak of energy loss can lie far higher. Over 8 eV ε₁ often grazes zero, so the plasmon can be many eV wide, and another zero could have counted. Its energy hasn't been tested against measurement."], "structure": {"cell": {"a": 4.738, "b": 12.307, "c": 13.867}, "sites": [["Sr", "4c", 0, 0.1457, 0.25], ["Sr", "8f", 0, 0.137, 0.5949], ["In", "8f", 0, 0.4264, 0.586], ["Ge", "4c", 0, 0.4358, 0.25]], "relaxed_in": "r²SCAN", "starting_structure": "a calculated one, made by putting other elements into a structure from the Materials Project or the Crystallography Open Database and relaxing it with the learned potential PET-OMat"}, "values": {"unscreened_plasma_energy_of_free_electrons_eV": 2.46, "least_unscreened_plasma_energy_over_polarisations_eV": 0.98, "polarisation_of_plasmon_and_onset": "along a", "lowest_plasmon_eV": 10.9, "interband_onset_eV": null, "reflectance_percent": {"450 nm": 45, "550 nm": 47, "633 nm": 46, "650 nm": 46}, "permittivity_at_633_nm": {"ε1": 4.8, "ε2": 18}, "interband_ε2": {"0.5 eV": 12, "0.75 eV": 10, "1 eV": 14, "1.25 eV": 12, "1.5 eV": 15, "2 eV": 18, "3 eV": 10, "5 eV": 4.4}, "colour_CIELAB": {"L*": 74, "a*": -1, "b*": 0, "C*": 1}, "sunlight_absorbed_by_an_opaque_piece_percent": 53, "daylight_through_a_10_nm_film_percent": 28, "width_of_hyperbolic_range_eV": 0.54, "absorption_of_a_small_sphere_in_water_um2_per_um3": {"400 to 700 nm": 18, "700 to 1350 nm": 7.4}, "mean_interband_ε2_from_800_to_2500_nm": 12}, "ground_state": {"method": "r²SCAN", "program": "dft", "energy_above_hull_meV_per_atom": 18, "magnetic_order": "none"}, "notes_on_the_results": {"notes": ["The free electrons' plasma energy is 2.46 eV (3.9 along a, 1.0 along b and 1.3 along c). The plasmon is given for light polarised along a, where the crystal conducts best. That polarisation's ε₁ first rises through zero at 1.44 eV, but with an ε₂ of 7.5 that is too damped to count as a plasmon. The lowest zero that is sharp, or has little loss, is the plasmon at 10.90 eV.", "Up to 8 eV, the mean ε₂ of the transitions between bands has a local peak of 18 at 1.9 eV. For light polarised along a, the ε₂ of the transitions between bands is already over 1 at 0.3 eV, the lowest energy that is looked at, so no onset is given. A clear window, in which it stays under 1 just above the plasmon, is looked for only where the plasmon lies under 5 eV.", "At 633 nm, by axis, ε is 1.7 + 6.7i along a, 9.8 + 23i along b and 2.8 + 24i along c. Depending on the polarisation, it reflects 31% along a, 51% along b and 55% along c, a contrast of 24 points.", "The absorption of a small sphere of it in water has no strong, clear peak between 0.5 and 5 eV, but rises to 94 μm² per μm³ by 5 eV. The sphere's plasmon needs ε₁ near −3.5 and a small ε₂.", "From 0.3 eV, the lowest energy that is looked at, to 0.84 eV the crystal is hyperbolic: ε₁ is negative for one polarisation and positive for another, and in both larger in size than ε₂. The loss matters least at 0.50 eV, where ε is −45 + 24i along a, 14 + 7.4i along b and 17 + 19i along c. Its upper end is set by the negative ε₁, and just beyond it ε is −12 + 12i along a."]}, "run_times": {"this_property": ["r²SCAN single point with independent-particle optics (12 atoms, 180 k-points, 90-point k-mesh for the optics, 210 bands, k·p interpolation between the k-points): 2.9 min on 4 vCPUs (AMD EPYC)."]}}